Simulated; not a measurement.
{"formula": "Cu2GeSe3", "space_group": "Cmc2_1", "property": "band gap", "method": {"name": "HSE06, without phonons or spin–orbit coupling, but for the values that name the coupling", "program": "dft", "known_error": "In our tests on 80 compounds of Cu or Ag, HSE06 missed the measured gap by 0.35 eV on average, and was usually too narrow."}, "notes": ["The change that spin–orbit coupling makes to the gap is from HSE06 made self-consistent with it."], "values": {"band_gap_eV": 0.77, "gap_type": "direct", "valence_top_at": "Γ", "conduction_bottom_at": "Γ", "least_direct_gap_eV": 0.77, "band_gap_with_spin_orbit_eV": 0.7, "least_direct_gap_with_spin_orbit_eV": 0.7}, "measured": ["Measured on Cu2GeSe3 (Imm2): band gap 0.8 eV (thermal gap).", "Measured on Cu2GeSe3 (Imm2): band gap 0.8 eV.", "Measured on Cu2GeSe3 (Imm2): band gap 0.78 eV.", "Measured on Cu2GeSe3 (Imm2): band gap 0.78 eV (direct)."], "structure": {"cell": {"a": 11.727, "b": 6.79, "c": 6.499}, "sites": [["Cu", "8b", 0.1657, 0.1648, 0], ["Ge", "4a", 0, 0.3266, 0.4778], ["Se", "4a", 0, 0.328, 0.8629], ["Se", "8b", 0.1687, 0.167, 0.3691]], "relaxed_in": "r²SCAN", "starting_structure": "a calculated one from the Open Quantum Materials Database"}, "ground_state": {"method": "r²SCAN", "program": "dft", "energy_above_hull_meV_per_atom": 23, "band_gap_eV": 0.15, "magnetic_order": "none"}, "notes_on_the_results": {"notes": ["The remaining notes are on the crystal's structure and ground state.", "Another structure of this formula, a measured one (COD 2108771) in space group Cc, lies 11 meV per atom below the crystal."]}, "run_times": {"this_property": ["HSE06 single point with band energies, 4 runs (12 atoms): from 30 s (3×3×3 k-mesh, bands at 5 k-points) to 58 s (64 k-points, bands at 4 k-points) on 16 vCPUs, summing to 2.6 min.", "HSE06 single point, 2 runs (12 atoms): 20 s (64 k-points) and 25 s (3×3×3 k-mesh) on 16 vCPUs.", "r²SCAN+SOC single point with band energies (12 atoms, 48 k-points, with a search for the band edges over many further k-points): 25 s on 16 vCPUs (Intel Xeon).", "HSE06+SOC single point with band energies, 2 runs (12 atoms, 3×3×3 k-mesh): 86 s (bands at 1 k-point) and 2.5 min (bands at 5 k-points) on 32 vCPUs (Intel Xeon).", "Together these used 3.1 vCPU-hours."]}}